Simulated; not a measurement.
{"formula": "SiS2", "space_group": "Ibam", "property": "point defect", "of": {"defect": "O on S's site"}, "method": {"name": "r²SCAN+rVV10 supercell at one k-point, searched from several starting structures in PBEsol, corrected for its size, and set against HSE06's band edges", "program": "VASP 6.6.1, with our DFT code for the band edges and the permittivity, and pydefect 0.10.1 for the correction", "known_error": "This sort of defect wasn't checked systematically, but donors' levels deeper than 0.1 eV were 0.4 eV from measured ones on average, and anion vacancies' 0.6 eV; formation energies were 0.5 eV off for Schottky and Frenkel pairs, nearly all in halides, and a like calculation of neutral oxygen vacancies was 0.8 eV off."}, "notes": ["Charges from +2 to −2 were calculated, in a supercell of 48 atoms whose images lie 11.0 Å apart. There, at one mean-value k-point, away from Γ, VASP relaxed 14 defect structures with PBEsol, and then, with r²SCAN+rVV10, the best at each charge that the defect held. A relaxation stops, often at its first step in the second functional, once it is predicted to gain under 4 meV more in the first or 8 meV in the second, and that gain is counted. One that runs out of steps may have up to 50 meV left. The size correction (after Kumagai and Oba) uses a static permittivity of 3.7 to 7.7 by axis.", "An electron that might trap itself beside it wasn't sought. Only the nearest neighbours are listed, so longer bonds may be left out.", "The remaining notes are on the crystal's structure and ground state.", "The crystal lies 7 meV per atom above another structure of this formula, one from the Materials Project in space group P2_1/c, whose strongest bonds, judged by their lengths, form layers.", "A real form can lie above another if it is made at high pressure or temperature. DFT can also misrank two forms, as r²SCAN puts rutile above anatase, and hcp Co above bcc.", "The gap in r²SCAN+rVV10 is typically 20 to 30% too narrow, by our tests."], "caution": "Some of these results are doubtful; see the notes after them.", "structure": {"cell": {"a": 5.537, "b": 9.543, "c": 5.524}, "sites": [["Si", "4a", 0, 0, 0.25], ["S", "8j", 0.211, 0.1184, 0]], "relaxed_in": "r²SCAN+rVV10", "starting_structure": "a measured one from the Crystallography Open Database"}, "values": {"stable_charges": null, "transition_levels": null, "formation_energy_with_fermi_level_at_valence_band_top_eV": null, "formation_energy_with_fermi_level_in_mid_gap_eV": null}, "ground_state": {"method": "r²SCAN+rVV10", "program": "our DFT code", "energy_above_hull_meV_per_atom": 7, "magnetic_order": "none"}, "notes_on_the_results": {"notes": ["The band edges are HSE06's, by our DFT code, 3.8 eV apart. Aligned by the mean electrostatic potential, HSE06's valence-band top lies 0.45 eV below r²SCAN+rVV10's, and its conduction-band bottom 0.29 eV above r²SCAN+rVV10's, whose gap is 3.10 eV with the supercell's settings. Unless it is said below, a deep level stays put while those edges move, so its depth changes by that edge's shift.", "The defect's levels aren't settled, since at a charge of +2 the whole cell rearranged. Started from the same rearrangement, the perfect supercell gains nothing that matters in PBEsol, so the rearrangement is the defect's own, and reaches too far for this cell.", "The study goes on without counting those runs of the defect, so none of the numbers below is settled. That leaves no calculated state at a charge of +2, though one there may be stable. It may lie far lower, so any formation energy below may be far too high, and any charge beyond those that were calculated is a guess. The states that are counted give no level in the gap.", "At a charge of 0, it has 2 Si at 1.68 Å, where S had 2 Si at 2.13 Å, and lies 0.7 Å off the site.", "Formation energy, not settled: 0.83 eV with the Fermi level in mid-gap (0.83 eV at the valence-band top and 0.83 eV at the conduction-band bottom), under the conditions of growth that favour the defect most, with chemical potentials, counted from the elements at 0 K, of −3.46 eV for O and 0.00 eV for S, in equilibrium with solid SiO₂ from the Materials Project.", "At a charge of +2 at least one starting structure didn't settle, or rearranged the whole cell, and is left out.", "These further numbers aren't settled. A state at a charge of +2 isn't counted, since the whole cell rearranged. If it is counted, then by r²SCAN+rVV10's own states, at +2, 0, −1 and −2, the uncounted state at a charge of +2 misses being stable by 0.95 eV."]}, "run_times": {"this_property": ["Our DFT code, r²SCAN single point, 2 runs (6 atoms): 6 s (72 k-points) and 8 s (245 k-points) on 4 vCPUs (AMD EPYC).", "Our DFT code, r²SCAN single point with band energies, 3 runs (6 atoms): from 6 s (72 k-points, bands at 18 k-points) to 11 s (72 k-points, bands at 97 k-points) on 4 vCPUs (AMD EPYC), summing to 24 s.", "Our DFT code, HSE06 single point with band energies (6 atoms, 32 k-points, bands at 2 k-points): 6 s on 16 vCPUs (AMD EPYC).", "Our DFT code, r²SCAN DFPT Γ-point phonons, permittivity and Born charges with their ground state (6 atoms, 72 k-points, further k-points of its own for the field's response): 10 s on 16 vCPUs (AMD EPYC).", "pydefect, finite-size charge corrections, 20 runs: 2 to 3 s each on 4 vCPUs, summing to 41 s.", "Its runs, timed or not, include those on the perfect crystal, and any on an element, but not those behind its hull of competing phases."]}}